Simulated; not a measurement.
{"formula": "CaY2Cu4Ga2", "space_group": "C2/m", "property": "plasma frequency and Fermi velocity", "method": {"name": "r²SCAN", "program": "The DFT code and BoltzTraP2 26.3.1", "known_error": "In our tests on 28 metals, its plasma frequencies missed the measured ones by 13% in the median and were mostly too high, most of all in the magnets Fe and FeSn, at 1.7 and 2.6 times the measured."}, "notes": ["BoltzTraP2 interpolated the bands from 907 irreducible k-points. The sums over the Fermi surface are at 300 K, without spin–orbit coupling. The plasma frequency is Drude's, unscreened. All electrons are taken to have one mean free path λ, which isn't calculated. Correlations that make electrons heavier are left out."], "structure": {"cell": {"a": 10.12, "b": 4.201, "c": 8.237, "beta": 101.11}, "sites": [["Ca", "2a", 0, 0, 0], ["Y", "4i", 0.3779, 0, 0.621], ["Cu", "4i", 0.0861, 0, 0.6327], ["Cu", "4i", 0.262, 0, 0.9212], ["Ga", "4i", 0.3098, 0, 0.2323]], "relaxed_in": "r²SCAN", "starting_structure": "a calculated one from the Open Quantum Materials Database"}, "values": {"plasma_frequency_eV": 3.58, "rms_fermi_velocity_1e5_m_per_s": 4.23, "resistivity_times_mean_free_path_1e-16_ohm_m2": 17.6, "lowest_plasma_frequency_eV": 2.61, "highest_plasma_frequency_eV": 4.35, "resistivity_times_mean_free_path_along_best_axis_1e-16_ohm_m2": 12.9, "resistivity_times_mean_free_path_along_worst_axis_1e-16_ohm_m2": 28.2}, "ground_state": {"method": "r²SCAN", "program": "dft", "energy_above_hull_meV_per_atom": 51, "magnetic_order": "none"}, "notes_on_the_results": {"notes": ["The plasma frequency is 4.35 eV along b, 3.57 at 13° from the normal to the ab plane and 2.61 at 13° from a, with a root mean square of 3.58. On their own k-mesh, these sums have 0.52 states per eV and atom at the Fermi level.", "The resistivity times λ is 12.9 × 10⁻¹⁶ Ω m² along b, 17.4 at 16° from the normal to the ab plane and 28.2 at 16° from a, with a harmonic mean of 17.6."]}, "run_times": {"this_property": ["r²SCAN single point with band energies, 5 runs (9 atoms, 240 k-points): from 12 s (bands at 134 k-points) to 22 s (bands at 320 k-points) on 16 vCPUs (AMD EPYC), summing to 90 s.", "BoltzTraP2, band interpolation and Boltzmann transport, 3 runs (9 atoms, 6 bands): from 5 s (134 irreducible k-points) to 6 s (907 irreducible k-points) on 4 vCPUs (AMD EPYC), summing to 16 s.", "Together these used 25 vCPU-minutes."]}}